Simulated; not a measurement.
{"formula": "Ni2ZnGa", "space_group": "Fm-3m", "property": "relaxed structure and formation energy", "method": {"name": "r²SCAN", "program": "dft", "known_error": "On alloys and other crystals with few anions or none in our tests, it missed measured formation enthalpies by 0.05 eV per atom and volumes by 1.5% on average. Its competing phases and elements may have used one too. Put on one zero, their energies agreed within 0.13 meV per atom in nine of ten, but about one magnetic run in fifty ended in another state."}, "notes": ["A learned potential took the relaxation's first steps, and DFT finished it. No distortion of lower symmetry was looked for, except any that an order of spins or orbitals brings, so the crystal may be unstable against one.", "The hull is built from a list of measured and predicted phases of these elements, in the same method. Most of those were relaxed by a learned potential and then loosely by DFT, which in a few left the potential's cell as it was.", "In our tests the cohesive energies of 22 transition metals missed by 0.4 eV per atom on average, and a compound carries its elements' errors in proportion.", "The states at the Fermi level are averaged over about 0.1 eV.", "The formation energy is relative to ferromagnetic fcc Ni, hcp Zn and α-Ga.", "Our list of phases has no other structure of this formula, so none was compared.", "The relaxed crystal is itself among the listed phases, one from the Materials Project."], "structure": {"cell": {"a": 5.725}, "sites": [["Ni", "8c", 0.25, 0.25, 0.25], ["Zn", "4a", 0, 0, 0], ["Ga", "4b", 0.5, 0.5, 0.5]], "relaxed_in": "r²SCAN", "before_relaxation": {"source": "a calculated one from the Open Quantum Materials Database", "space_group": "Fm-3m", "cell": {"a": 5.8}, "sites": [["Ni", "8c", 0.25, 0.25, 0.25], ["Zn", "4a", 0, 0, 0], ["Ga", "4b", 0.5, 0.5, 0.5]]}}, "values": {"formation_energy_eV_per_atom": -0.332, "energy_above_hull_meV_per_atom": 3, "cohesive_energy_eV_per_atom": 3.74, "band_gap_eV": 0.0, "states_at_fermi_level_per_eV_per_atom": 0.5, "unenhanced_sommerfeld_coefficient_mJ_per_K2_per_mol_of_atoms": 1.19, "density_g_per_cm3": 8.94, "volume_Å3_per_atom": 11.73, "magnetic_order": "none", "dimensions_of_bonding": 3, "is_polar": false, "nearest_neighbours_Å": {"Ni–Ga": 2.48, "Ni–Zn": 2.48}, "neighbours": {"Ni": "4 Ga at 2.48 Å, 4 Zn at 2.48 Å and 6 Ni at 2.86 Å", "Zn": "8 Ni at 2.48 Å and 6 Ga at 2.86 Å", "Ga": "8 Ni at 2.48 Å and 6 Zn at 2.86 Å"}, "lowest_mixture_of_other_formulas": [{"formula": "Ni6Zn5Ga", "space_group": "P2/m", "share_of_atoms": 0.505, "formation_energy_eV_per_atom": -0.286, "structure_is_from": "Alexandria"}, {"formula": "Ni3ZnGa3", "space_group": "Ia-3d", "share_of_atoms": 0.277, "formation_energy_eV_per_atom": -0.393, "structure_is_from": "the Materials Project"}, {"formula": "Ni13Ga9", "space_group": "C2/m", "share_of_atoms": 0.218, "formation_energy_eV_per_atom": -0.376, "structure_is_from": "the Materials Project"}], "energy_above_that_mixture_meV_per_atom": 3}, "notes_on_the_results": {"notes": ["No lower state came from starting with parallel or opposed spins. The first, coarse run had moments, which died in the relaxation."]}, "run_times": {"relaxation_and_ground_state": ["The learned potential PET-OMat, first guess at the structure, which DFT may not use (4 atoms): 9 s on 4 vCPUs (AMD EPYC).", "r²SCAN single point, 11 runs: from 5 s (4 atoms, 9×9×9 k-mesh, light settings) to 13 s (8 atoms, 432 k-points, spin-polarised, light settings) on 4 vCPUs (AMD EPYC), summing to 92 s.", "r²SCAN relaxation, 3 runs (4 atoms): from 10 s (9×9×9 k-mesh, spin-polarised, 5 steps) to 13 s (17×17×17 k-mesh, 4 steps) on 4 vCPUs (AMD EPYC), summing to 33 s.", "r²SCAN single point with band energies (4 atoms, 1,024 k-points, bands at 145 k-points): 7 s on 4 vCPUs (AMD EPYC).", "Together these used 9.4 vCPU-minutes."]}}